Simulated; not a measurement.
{"formula": "FeGaRuO6", "space_group": "P-31c", "property": "lattice thermal conductivity", "of": {"temperature_K": 600}, "method": {"name": "the phonons' Boltzmann equation with three-phonon, four-phonon and isotope scattering but none by electrons or spins, and wave-like tunnelling between branches, on forces from r²SCAN+U", "program": "The DFT code, phono3py 4.13 and FourPhonon 1.3, with our own scripts for the force constants", "known_error": "In our test on six metals, against the lattice's part in published calculations that have the electrons' scattering, three came within 15% and three were about 2 to 4 times too high, and four carbides and nitrides that we checked for their high values were 4 to 9 times too high."}, "notes": ["The crystal is taken as perfectly ordered, and any mixing of its elements on one kind of site, as in a solid solution, would usually lower the conductivity, and greatly if their masses differ widely.", "The conductivity is a mean over directions, for the perfect lattice as it is at 0 K, whether or not that survives to this temperature.", "The force constants were fitted to the forces in 78 randomly displaced supercells, without the long-range forces of Born charges, which need a gap.", "The forces are those of the ferrimagnetic state that was calculated, at 0 K. Heat that the spins carry is left out, and so is their scattering of phonons. That scattering would lower the lattice's part, above all where the spins are disordered.", "The strongest bonds set the cubic forces' share, which says little of a loosely held atom.", "The carriers' medians are weighted by the heat that each mode carries, and that of the free path needn't be the product of the other two. These medians follow whichever modes still carry the heat, so more scattering can raise them.", "Branches are counted from the lowest at each wavevector.", "The phonons' mesh has 405 wavevectors, and a listed mode's share of the heat is that of all its equivalent wavevectors together. The modes nearest Γ also stand for the longer waves that the mesh misses, so their shares, and those of the lowest frequencies, depend on the mesh.", "Tunnelling between branches is in the conductivity, and is left out of the shares of the heat and of the medians.", "The heat capacity and the diffusivity too are the vibrations' alone.", "The supercells' electrons are smeared by 0.2 eV, which weakens any anomaly that comes from the Fermi surface.", "Wavevectors q are in the reciprocal axes of the conventional cell.", "The remaining notes are on the crystal's structure and ground state.", "r²SCAN+U can choose the wrong magnetic order, or give one to a crystal that really has none."], "caution": "Some of these results are doubtful; see the notes after them.", "values": {"conductivity_W_per_m_K": 2.7, "conductivity_by_axis_W_per_m_K": {"a": 2.8, "b": 2.8, "c": 2.4}, "isotopically_pure_conductivity_W_per_m_K": 2.7, "conductivity_in_100_nm_grains_W_per_m_K": 2.3, "conductivity_by_axis_within_one_100_nm_grain_W_per_m_K": {"a": 2.4, "b": 2.4, "c": 2.0}, "frequency_below_which_heat_is_carried_in_100_nm_grains_cm-1": {"50%": 83, "90%": 210}, "percent_of_heat_by_the_lowest_three_branches_in_100_nm_grains": 64, "lattice_thermal_diffusivity_mm2_per_s": 0.71, "isochoric_heat_capacity_MJ_per_m3_K": 3.75, "heat_carriers": {"median_free_path_nm": 12, "median_speed_km_per_s": 3.5, "median_lifetime_ps": 2.5, "percent_of_heat_capacity_that_carries_half_the_heat": 0.54}, "frequency_below_which_heat_is_carried_cm-1": {"50%": 72, "90%": 191}, "percent_of_heat_by_frequency_cm-1": {"0 to 50": 27, "50 to 100": 40, "100 to 150": 16, "150 to 200": 8, "200 to 250": 2, "250 to 300": 2, "over 300": 5}, "percent_of_heat_by_branch": {"1": 24, "2": 22, "3": 24, "4": 3, "5": 5, "6": 1, "7 to 54": 22}, "modes_that_carry_the_most_heat": [{"branch": 3, "at": "q = (1/9, 0, 0)", "equivalent_wavevectors": 6, "frequency_cm-1": 65, "speed_km_per_s": 7.3, "lifetime_ps": 6.8, "percent_of_heat": 10.5}, {"branch": 1, "at": "q = (1/9, 0, 1/5)", "equivalent_wavevectors": 12, "frequency_cm-1": 41, "speed_km_per_s": 3.4, "lifetime_ps": 16, "percent_of_heat": 8.9}, {"branch": 2, "at": "q = (1/9, 0, 0)", "equivalent_wavevectors": 6, "frequency_cm-1": 35, "speed_km_per_s": 4.0, "lifetime_ps": 14, "percent_of_heat": 6.6}, {"branch": 3, "at": "q = (1/9, 0, 1/5)", "equivalent_wavevectors": 12, "frequency_cm-1": 81, "speed_km_per_s": 6.7, "lifetime_ps": 2.2, "percent_of_heat": 4.8}, {"branch": 3, "at": "q = (0, 0, 1/5)", "equivalent_wavevectors": 2, "frequency_cm-1": 49, "speed_km_per_s": 6.1, "lifetime_ps": 12, "percent_of_heat": 4.3}, {"branch": 2, "at": "q = (1/9, 0, 1/5)", "equivalent_wavevectors": 12, "frequency_cm-1": 45, "speed_km_per_s": 3.8, "lifetime_ps": 4.5, "percent_of_heat": 3.1}, {"branch": 1, "at": "q = (1/9, 0, 0)", "equivalent_wavevectors": 6, "frequency_cm-1": 33, "speed_km_per_s": 3.8, "lifetime_ps": 5.0, "percent_of_heat": 2.1}, {"branch": 1, "at": "q = (1/9, 0, 2/5)", "equivalent_wavevectors": 12, "frequency_cm-1": 62, "speed_km_per_s": 3.3, "lifetime_ps": 3.5, "percent_of_heat": 1.5}], "heat_capacity_weighted_anharmonic_linewidth_percent_of_frequency": 5.4, "cubic_forces_at_classical_thermal_displacements_percent_of_harmonic": 22, "four_phonon_percent_of_heat_carrying_phonons_scattering": 9, "tunnelling_percent_of_conductivity": 21}, "structure": {"cell": {"a": 4.961, "c": 8.637}, "sites": [["Fe", "2b", 0, 0, 0], ["Ga", "2c", "1/3", "2/3", 0.25], ["Ru", "2d", "2/3", "1/3", 0.25], ["O", "12i", 0.0078, 0.3479, 0.6286]], "relaxed_in": "r²SCAN+U (U = 2.5 eV on Fe)", "starting_structure": "a calculated one from the Alexandria database"}, "ground_state": {"method": "r²SCAN+U", "program": "dft", "energy_above_hull_meV_per_atom": 100, "magnetic_order": "ferrimagnetic"}, "notes_on_the_results": {"notes": ["In r²SCAN+U the crystal has no gap, or one of under 0.1 eV. Heat that electrons carry, which is most of a good metal's, is left out, and so is their scattering of phonons. In our test, InAs, InSb and black phosphorus, whose calculated gaps are under 0.1 eV, came within 13% of their measured conductivities. Cu, TiC and θ-TaN came within 15% of the lattice's part in published calculations that have that scattering, but W was 4 times as high. Al was about 2 to 3.5 times as high as published even without it. TiN, HfN, TaC and NbC, which were checked for their high values, were 4 to 9 times as high as published lattice parts.", "The conductivity would be 8% higher without four-phonon scattering, and 1% higher in the relaxation-time approximation.", "Our own correction for the longest sound waves, which phono3py's mesh samples poorly, gives 14% of the conductivity.", "The grains' walls are taken to scatter every phonon. The conductivity in grains includes 0.56 W/(m K) of tunnelling, which was calculated again with the walls' scattering added to the modes' widths. The values by axis within one grain include tunnelling.", "Tunnelling isn't calculated again for the mean values without four-phonon scattering and with one isotope of each element, but is held at 0.56 W/(m K).", "By the fitted force constants, the lowest optical mode at Γ is 115 cm⁻¹, moving the atoms mostly perpendicular to c, with 37% of its kinetic energy on Ru, 36% on Ga and 28% on O; and the lowest mode of the waves that double the cell, at A, is 73 cm⁻¹, moving the atoms mostly perpendicular to c, with 32% of its kinetic energy on Ru, 28% on O, 24% on Ga and 15% on Fe. A mode can be low because its atoms are heavy, so these shares needn't show which atom is held most loosely.", "At 600 K its phonons are strongly damped. Heat then also shifts their frequencies, which is left out, and can change the value by a third or more.", "A separate calculation of its harmonic spectrum, by frozen waves, found no imaginary mode at its own wavevectors.", "The remaining notes are on the crystal's structure and ground state.", "The Ru ions lie on a symmetry axis and, by a rough count from the net moment, may have their d level partly filled. Uniform strains that split it led to no clearly lower state, but no run started from a Jahn–Teller distortion that alternates from ion to ion. So r²SCAN+U could have missed a gap that needs such a distortion, or an order of the orbitals or charges.", "The crystal comes out as a metal with its U, which suits insulators: a U favours moments, and an order of charges or orbitals that would open a gap can be missed.", "The ground state leaves out spin–orbit coupling, which is strong on Ru, and can change or remove the moments, and with them the order and any gap."]}, "run_times": {"this_property": ["Drawing of randomly displaced supercells: 2 s on 4 vCPUs (Intel Xeon).", "r²SCAN+U single point, 82 runs (spin-polarised): from 36 s (54 atoms, 3×3×3 k-mesh) to 3.8 min (90 atoms, 48 k-points) on 16 vCPUs (AMD EPYC), summing to 2.1 h.", "phono3py and FourPhonon, phonon Boltzmann transport with three-phonon scattering and randomly sampled four-phonon processes, after a fit of force constants to given forces (18 atoms, 405 three-phonon q-points): 3.5 min on 16 vCPUs (AMD EPYC).", "Together these used 34 vCPU-hours."]}}